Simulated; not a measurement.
{"formula": "MnGa4Al", "space_group": "I4/mcm", "property": "electric field gradients and quadrupole couplings", "method": {"name": "r²SCAN", "program": "dft", "known_error": "In our tests on 74 crystals, none a known magnet or with a U, 83 quadrupole couplings lay typically 10% from the measured ones, but small ones can be far off, and in four salts with nearly degenerate d orbitals Fe's Mössbauer splittings were mostly 1.6 to 3 times too large."}, "notes": ["The gradients are for atoms at rest. Vzz is the tensor's principal value of largest size. A coupling is the size of eQVzz/h, for the isotope's tabulated quadrupole moment Q (Stone, IAEA, INDC(NDS)-0833, 2021).", "The gradients are those of the magnetic state, whose order, uneven filling of the orbitals or slight distortion can give a site a gradient or an asymmetry that the structure's symmetry forbids. Where it makes a site's atoms differ, the largest is given. An NQR line leaves out the hyperfine field of that order, which would split it.", "The remaining notes are on the crystal's structure and ground state.", "r²SCAN can give a metal moments that are too large, or that the real one lacks, and can choose the wrong order."], "caution": "Some of these results are doubtful; see the notes after them.", "values": {"sites": {"Mn": {"Vzz_1e21_V_per_m2": -1.42, "asymmetry": 0.0, "isotope": "55Mn", "quadrupole_coupling_size_MHz": 11.4, "highest_NQR_line_MHz": 3.41}, "Ga": {"Vzz_1e21_V_per_m2": -6.96, "asymmetry": 0.99, "isotope": "69Ga", "quadrupole_coupling_size_MHz": 28.8, "highest_NQR_line_MHz": 16.6}, "Al": {"Vzz_1e21_V_per_m2": -4.2, "asymmetry": 0.0, "Vzz_axis": "along c (towards a neighbouring Mn)", "isotope": "27Al", "quadrupole_coupling_size_MHz": 14.9, "highest_NQR_line_MHz": 4.47}}}, "structure": {"cell": {"a": 6.353, "c": 9.857}, "sites": [["Mn", "4a", 0, 0, 0.25], ["Ga", "16l", 0.1581, 0.6581, 0.1418], ["Al", "4c", 0, 0, 0]], "relaxed_in": "r²SCAN", "starting_structure": "a calculated one from the Alexandria database"}, "ground_state": {"method": "r²SCAN", "program": "dft", "energy_above_hull_meV_per_atom": 83, "magnetic_order": "antiferromagnetic"}, "notes_on_the_results": {"notes": ["By Löwdin's projections, Al's p orbital along the axis of Vzz holds 0.83 electrons, and the two across it 0.63 each on average. These counts move charge from anions to cations, so they compare only between sites with like neighbours, and to about 0.03 electron. In our tests such counts followed large changes of a gradient, but not always those of about 10%.", "At Mn and Ga, a coarser mesh of k-points may change the gradient by up to a quarter, or by 0.04 × 10²¹ V/m² where it is small.", "Where the asymmetry is near 1, Vzz's sign and axis say little."]}, "run_times": {"this_property": ["r²SCAN single point with electric field gradients, 2 runs (24 atoms, spin-polarised): 49 s (216 k-points) and 93 s (490 k-points) on 16 vCPUs (AMD EPYC).", "r²SCAN single point (24 atoms, 216 k-points, spin-polarised): 51 s on 16 vCPUs (AMD EPYC).", "Together these used 51 vCPU-minutes."]}}